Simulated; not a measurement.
{"formula": "Pt(NO3)2", "space_group": "P2_1/c", "property": "one free layer's structure and bands, and the energy to peel it off the crystal", "method": {"name": "r²SCAN+rVV10, with HSE06 for the gap that is marked so", "program": "dft", "known_error": "In our tests its exfoliation energies lay within the wide scatter of measurements for three crystals and 35% under the one measurement for a fourth, the gaps of 11 monolayers were on average a fifth narrower than tunnelling spectra give on a substrate (which itself narrows them), and the ionisation energies of three dichalcogenides were within 0.15 eV of the usual values on a substrate, so that with the narrow gaps their affinities came out 0.4 to 0.6 eV too large, while wide-gap BN's ionisation energy was 1.5 eV too small. Those tests were all without HSE06."}, "notes": ["Energies are for each Å² that the layer has in the crystal.", "The layer's other figures leave out spin–orbit coupling.", "The shortest contact between the crystal's layers is O–O.", "The layer was relaxed with about 14 Å of vacuum between its images, keeping its symmetry, and wasn't tested for distortions or unstable vibrations.", "The space group and the ground state are the bulk crystal's, as are the sizes of the errors in the later notes, though their warnings about the method hold for the layer too.", "The remaining notes are on the crystal's structure and ground state.", "In our tests on compounds of Rh, Ir, Pd, Pt or Au with oxygen or a halogen, the gap in r²SCAN+rVV10 was typically 30 to 50% narrower than HSE06's, which may itself be too wide.", "With spin–orbit coupling a gap in r²SCAN+rVV10 is usually too narrow, so it needn't be nearer the real one than the gap without."], "caution": "Some of these results are doubtful; see the notes after them.", "values": {"exfoliation_energy_meV_per_Å2": null, "layer_band_gap_eV": null, "layer_spacing_in_the_crystal_Å": 4.5, "shortest_contact_between_layers_Å": 2.74}, "structure": {"free_layer": {"layer_group_in_its_standard_setting": "p2_1/b11", "cell": {"a": 5.216, "b": 8.359, "gamma": 90.0}, "columns": ["element", "x", "y", "height_Å"], "atoms": [["Pt", 0.0, 0.0, 0.0], ["Pt", 0.5, 0.5, 0.0], ["N", 0.661, 0.2205, -1.366], ["N", 0.839, 0.7205, -1.366], ["N", 0.161, 0.2795, 1.366], ["N", 0.339, 0.7795, 1.366], ["O", 0.5232, 0.2663, -2.241], ["O", 0.9768, 0.7663, -2.241], ["O", 0.7123, 0.5888, -1.493], ["O", 0.7877, 0.0888, -1.493], ["O", 0.6953, 0.2962, -0.245], ["O", 0.8047, 0.7962, -0.245], ["O", 0.1953, 0.2038, 0.245], ["O", 0.3047, 0.7038, 0.245], ["O", 0.2123, 0.9112, 1.493], ["O", 0.2877, 0.4112, 1.493], ["O", 0.0232, 0.2337, 2.241], ["O", 0.4768, 0.7337, 2.241]], "relaxed_in": "r²SCAN+rVV10"}, "bulk_crystal": {"cell": {"a": 4.717, "b": 5.834, "c": 8.16, "beta": 107.43}, "sites": [["Pt", "2a", 0, 0, 0], ["N", "4e", 0.2938, 0.183, 0.3277], ["O", "4e", 0.038, 0.1906, 0.2107], ["O", "4e", 0.3242, 0.1911, 0.9606], ["O", "4e", 0.4989, 0.0682, 0.3169]], "relaxed_in": "r²SCAN+rVV10", "starting_structure": "a guess, made by putting other elements into another crystal's structure, and relaxing or resizing it with learned potentials"}}, "ground_state": {"method": "r²SCAN+rVV10", "program": "dft", "energy_above_hull_meV_per_atom": 80, "magnetic_order": "none"}, "notes_on_the_results": {"notes": ["The state of the free layer is in doubt, since its cell was still changing at our limit on its steps. So the relaxed layer's figures are unreliable, and none is given as a value. Its structure is given as its runs left it.", "The layer's gap comes out indirect, with its valence top at Γ and its conduction bottom at S, but by under 0.1 eV, too little for the method to settle.", "In HSE06, by the DFT code, at the same positions and without spin–orbit coupling, the layer's gap is 4.06 eV, direct or nearly so. The crystal's gap in HSE06 is 3.59 eV.", "In the DFT code's r²SCAN+rVV10, the layer's gap is 2.69 eV with spin–orbit coupling and 2.83 eV without.", "The remaining notes are on the crystal's structure and ground state.", "Learned potentials relaxed some other structures of this formula and put them higher, and DFT didn't calculate them, so one may still be lower."]}, "run_times": {"this_property": ["r²SCAN+rVV10 single point, 8 runs (18 atoms): from 8 s (72 k-points) to 17 s (12 k-points, cell with vacuum) on 4 vCPUs (AMD EPYC), summing to 92 s.", "r²SCAN+rVV10 single point, 2 runs (18 atoms, 72 k-points): 4 to 9 s each on 16 vCPUs (AMD EPYC).", "r²SCAN+rVV10 relaxation in a fixed cell, 11 runs (18 atoms, 12 k-points, cell with vacuum): from 8 s (6 steps) to 15 s (7 steps) on 16 vCPUs (AMD EPYC), summing to 2.0 min.", "r²SCAN+rVV10 single point with band energies, 4 runs (18 atoms, cell with vacuum): from 14 s (15 k-points, bands at 61 k-points) to 21 s (15 k-points, bands at 37 k-points) on 16 vCPUs (AMD EPYC), summing to 70 s.", "HSE06 single point with band energies (18 atoms, 12 k-points, bands at 2 k-points, cell with vacuum): 20 s on 32 vCPUs (AMD EPYC).", "HSE06 single point with band energies (18 atoms, 54 k-points, bands at 1 k-point): 18 s on 16 vCPUs (AMD EPYC).", "r²SCAN+rVV10+SOC single point with band energies, 2 runs (18 atoms, 8 k-points, cell with vacuum): 14 s (with a search for the band edges over many further k-points) and 20 s (bands at 14 k-points) on 16 vCPUs (AMD EPYC).", "Together these used 84 vCPU-minutes."]}}